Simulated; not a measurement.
{"formula": "Pb2ZrTiO6", "space_group": "P4mm", "property": "spin–orbit splittings at the band edges", "method": {"name": "r²SCAN with spin–orbit coupling", "program": "dft", "known_error": "In our tests on 11 semiconductors with no atom heavier than tellurium, r²SCAN's split-off energies were typically 5% under the measured ones (in Carrier and Wei, arXiv:cond-mat/0403409), while its gaps are usually too narrow, and its spin splittings have had only one test against measurement (Sakano et al., arXiv:1205.3005)."}, "notes": ["The bands, and so the gap, were made self-consistent with spin–orbit coupling, with no atom moved.", "Coordinates of k are in the reciprocal axes of the conventional cell.", "The remaining notes are on the crystal's structure and ground state.", "The gap in r²SCAN is typically 20 to 30% too narrow, by our tests.", "With spin–orbit coupling a gap in r²SCAN is usually too narrow, so it needn't be nearer the real one than the gap without."], "values": {"r²SCAN_gap_without_the_coupling_eV": 2.8, "r²SCAN_gap_with_the_coupling_eV": 2.62, "valence_top_at": "near k = (0.49, 0.49, 0)", "conduction_bottom_at": "near k = (0.02, 0.02, 0.5)", "valence_spin_splitting_meV": 8, "valence_spin_splitting_coefficient_α_eV_Å": 0.07, "conduction_spin_splitting_meV": 20, "conduction_spin_splitting_coefficient_α_eV_Å": 0.41}, "structure": {"cell": {"a": 5.646, "c": 4.325}, "sites": [["Pb", "2c", 0.5, 0, 0], ["Zr", "1a", 0, 0, 0.4384], ["Ti", "1b", 0.5, 0.5, 0.4485], ["O", "1a", 0, 0, 0.8946], ["O", "1b", 0.5, 0.5, 0.8513], ["O", "4d", 0.2583, 0.2583, 0.3535]], "relaxed_in": "r²SCAN", "starting_structure": "a calculated one from the Materials Project"}, "ground_state": {"method": "r²SCAN", "program": "dft", "energy_above_hull_meV_per_atom": 21, "magnetic_order": "none"}, "notes_on_the_results": {"notes": ["Without the coupling, neither edge is a threefold level that lies clear of the other bands, so no split-off energy is given.", "Spins at the valence edge: the next level's spin isn't opposed to the edge's. The edge and the nearest level with an opposed spin lie 8.3 meV apart. The edge lies 0.014 Å⁻¹ from M, where time reversal makes them meet, and 1.3 meV higher than the band there. Near M they part by 2αk, with a linear coefficient α of 0.07 eV Å across [0 0 1] and next to nothing along it. The two branches carry next to no spin. What they have is about 3% of a full spin, and its share on one axis, 50%, doesn't count.", "Spins at the conduction edge: the band's two branches lie 20 meV apart. The edge lies 0.025 Å⁻¹ from Z, where time reversal makes them meet, and 4.8 meV lower than the band there. Near Z they part by 2αk, with a linear coefficient α of 0.41 eV Å across [0 0 1] and next to nothing along it. The spins circle round the point at right angles to k, in Rashba's pattern. Their component along any one axis makes up at most 50% of their squared length, with each direction of k weighted by its splitting squared."]}, "run_times": {"this_property": ["r²SCAN+SOC single point with band energies (10 atoms, 72 k-points, with a search for the band edges): 49 s on 16 vCPUs (AMD EPYC)."]}}